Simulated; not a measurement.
{"formula": "Ba(OH)2·H2O", "space_group": "Pmc2_1", "property": "lattice thermal conductivity", "of": {"temperature_K": 600}, "method": {"name": "the phonons' Boltzmann equation with three-phonon, four-phonon and isotope scattering, and wave-like tunnelling between branches, on forces from r²SCAN+rVV10", "program": "The DFT code, phono3py 4.13 and FourPhonon 1.3, with our own scripts for the force constants", "known_error": "In our tests near 300 K, some in PBEsol, crystals that were too anharmonic for this method or had imaginary modes came out at 0.3 to 4 times the measured value."}, "notes": ["The crystal is taken as perfectly ordered, and any mixing of its elements on one kind of site, as in a solid solution, would usually lower the conductivity, and greatly if their masses differ widely.", "Wavevectors q are in the reciprocal axes of the conventional cell.", "The remaining notes are on the crystal's structure and ground state.", "The gap in r²SCAN+rVV10 is typically 20 to 30% too narrow, by our tests."], "caution": "Some of these results are doubtful; see the notes after them.", "structure": {"cell": {"a": 3.914, "b": 6.259, "c": 6.77}, "sites": [["Ba", "2a", 0, 0.1503, 0], ["O", "2a", 0, 0.2925, 0.3934], ["O", "2b", 0.5, 0.0613, 0.7176], ["O", "2b", 0.5, 0.4717, 0.0336], ["H", "2b", 0.5, 0.1916, 0.6407], ["H", "2b", 0.5, 0.4843, 0.1759], ["H", "4c", 0.2004, 0.3732, 0.448]], "relaxed_in": "r²SCAN+rVV10", "starting_structure": "a calculated one from the Materials Project"}, "values": {"conductivity_W_per_m_K": null}, "ground_state": {"method": "r²SCAN+rVV10", "program": "dft", "energy_above_hull_meV_per_atom": 0, "magnetic_order": "none"}, "notes_on_the_results": {"notes": ["The conductivity isn't settled, since in displacements as large as thermal motion's at 600 K the cubic forces are 33.1% of the harmonic ones, and we trust force constants of the lattice at rest only up to 30%. The fitted force constants give no imaginary phonon.", "Its phonons' widths are on average 50.4% of their frequencies, counting none as over 100%, where we trust this perturbation theory only up to 8%. Without four-phonon scattering, whose calculated rates are unsure once they are so high, the mean width would be 10.4%. Much of the heat would pass by tunnelling between modes, which this method overestimates in a crystal of weakly bound layers, chains or molecules. The solution itself came to 2.35 W/(m K), as a mean over directions. That and the figures below may be far off, and count as no values. In our tests, crystals that were too anharmonic mostly came out at 0.4 to 0.9 times their measured conductivities, but CuI at 4 times. The force constants were fitted to the forces in 86 randomly displaced supercells, with Born charges found by perturbation theory with r²SCAN.", "By direction, the solution came to 1.88 W/(m K) along a, 1.85 along b and 3.31 along c. The lowest isn't settled, since much of it is tunnelling between modes, which this method overestimates across weakly bound layers or chains.", "The heat capacity is 2.90 MJ/(m³ K). In displacements as large as classical thermal motion's, the cubic forces are 33% of the harmonic ones. The strongest bonds set that figure, which says little of a loosely held atom. Over all the modes, most of which carry little heat, the phonons' widths are on average 50.4% of their frequencies, and would be 10.4% without four-phonon scattering. Four-phonon collisions make 58% of the scattering of those that carry the heat.", "Half of the heat is carried by phonons below 43 cm⁻¹, and nine tenths below 180, in a spectrum that reaches 3761 and whose widest gap runs from 1736 to 2854. Half is carried by free paths of over 2.8 nm, in modes that hold 0.47% of the heat capacity. Half is carried by phonons that are faster than 2.1 km/s, and half by those that live longer than 1.1 ps. These medians follow whichever modes still carry the heat, so more scattering can raise them.", "By frequency, in steps of 50 cm⁻¹ from zero, the shares of the heat are 60, 22, 7, 2, 2 and 2%, with 5% above 300. By branch, counted from the lowest at each wavevector, the first 6 carry 16, 24, 35, 4, 4 and 2%, and the other 42 together 16%.", "These are the 8 modes with the largest shares of the heat on this mesh of 539 wavevectors, each with its number of equivalent wavevectors, its frequency, speed and lifetime, and their joint share: branch 3 at q = (1/11, 0, 0), ×2, 41 cm⁻¹, 5.1 km/s, 4.9 ps, 9.8%; branch 3 at q = (1/11, 1/7, 0), ×4, 49 cm⁻¹, 4.4 km/s, 1.6 ps, 3.9%; branch 3 at q = (0, 0, 1/7), ×2, 24 cm⁻¹, 3.2 km/s, 5.3 ps, 3.8%; branch 3 at q = (1/11, 0, 1/7), ×4, 48 cm⁻¹, 4.5 km/s, 1.1 ps, 2.8%; branch 2 at q = (0, 1/7, 0), ×2, 20 cm⁻¹, 2.5 km/s, 5.8 ps, 2.7%; branch 3 at q = (1/11, 1/7, 1/7), ×8, 54 cm⁻¹, 3.8 km/s, 0.79 ps, 2.6%; branch 2 at q = (0, 0, 1/7), ×2, 17 cm⁻¹, 2.3 km/s, 6.9 ps, 2.6%; branch 2 at q = (0, 1/7, 1/7), ×4, 26 cm⁻¹, 2.4 km/s, 3.6 ps, 2.5%. The modes nearest Γ also stand for the longer waves that the mesh misses, so their shares, and those of the lowest frequencies, depend on the mesh. The four-phonon rates are sampled at random, so the lifetime and share of a mode that is scattered mostly that way can be far off.", "It would be 20% higher without four-phonon scattering, the same with one isotope of each element, and the same by relaxation times. Tunnelling between modes gives 90% of it, or 2.1 W/(m K), which is left out of the shares of the heat above. In grains of 100 nm, whose walls scatter every phonon, it is 2.33 W/(m K), or 99% as much. Of the heat in those grains, tunnelling aside, half is carried below 48 cm⁻¹ and nine tenths below 204, and the lowest three branches carry 73%. Tunnelling isn't calculated again for the mean values without four-phonon scattering, with one isotope of each element and in grains, but is held at 2.1 W/(m K).", "By the fitted force constants, the lowest optical mode at Γ is 72 cm⁻¹, moving the atoms mostly along a, with 95% of its kinetic energy on Ba; and the lowest mode of the waves that double the cell, at q = (0, 1/2, 0), is 36 cm⁻¹, moving the atoms mostly along c, with 81% of its kinetic energy on Ba and 18% on O. Under 40 cm⁻¹ the fit can be off by tens of cm⁻¹, and can hide a weak instability.", "At 600 K its phonons are strongly damped. Heat then also shifts their frequencies, which is left out, and can change the value by a third or more. The widths and the four-phonon share may be too high, and the conductivity too low, since the crystal has stiff bonds, with phonons up to 3761 cm⁻¹, and where such bonds swing, as in a molecular ion, this method can overstate four-phonon scattering. Hydrogen's zero-point motion is large, and its effect on the force constants is left out. In our test, r²SCAN gave LiH 1.5 times its measured conductivity, and NaH 3 times a pressed pellet's.", "A separate calculation of its harmonic spectrum, by frozen waves, found no imaginary mode at its own wavevectors."]}, "run_times": {"this_property": ["Drawing of randomly displaced supercells: 2 s on 4 vCPUs (AMD EPYC).", "r²SCAN+rVV10 single point, 84 runs: from 4 s (48 atoms, 2×2×2 k-mesh) to 16 s (64 atoms, 8 k-points) on 16 vCPUs, summing to 11 min.", "r²SCAN+rVV10 single point, 6 runs (64 atoms, 4 k-points): 13 to 16 s each on 4 vCPUs (AMD EPYC), summing to 88 s.", "r²SCAN DFPT permittivity and Born charges with their ground state (16 atoms, 54 k-points, further k-points of its own for the field's response): 10 s on 16 vCPUs (AMD EPYC).", "phono3py and FourPhonon, phonon Boltzmann transport with three-phonon scattering and randomly sampled four-phonon processes, after a fit of force constants to given forces (16 atoms, 539 three-phonon q-points): 3.2 min on 16 vCPUs (Intel Xeon).", "Together these used 4.0 vCPU-hours."]}}